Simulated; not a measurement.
{"formula": "Ba4SrAu3", "space_group": "Cc", "property": "surface energy and work function", "of": {"face": "(1 0 0)", "terminations": ["half a plane of Ba, with Au at 1.24 Å beneath it as cut", "half a plane of Ba, with Sr at 1.58 Å beneath it as cut"]}, "method": {"name": "r²SCAN on a slab", "program": "dft", "known_error": "In our r²SCAN tests, work functions were 0.2 eV too low on average and up to 0.7 (37 faces of 16 crystals), and five elements' mean surface energies within 21% of measurement; compounds' are untested."}, "notes": ["The surface stress is rough: in our test on one face of a metal, it went from 0.8 to 1.9 N/m with the mesh and the thickness.", "The cut leaves half of one plane on each side, and a face that ends in a whole plane can have very different values.", "The cut breaks 3.1 Ba–Au (3.24 to 3.30 Å) and 2.0 Sr–Au (3.16 Å) bonds per nm², for the two new faces together.", "The slab's two sides differ, so its energy and stress are their means, and any pair of numbers is in the order of the terminations.", "The slab is bare and stoichiometric. A learned potential (PET-OMat) chose its cut and starting positions, from which r²SCAN relaxed it, with its middle held. A reconstruction may have been missed, and no other thickness was tried.", "The values leave out spin–orbit coupling."], "values": {"mean_surface_energy_J_per_m2": 0.43, "work_function_eV": [2.42, 2.33], "mean_tensile_surface_stress_averaged_over_directions_N_per_m": 0.1, "outer_atoms_move_out_from_slab_middle_A": [{"Ba": -0.11}, {"Ba": -0.16}]}, "structure": {"cell": {"a": 15.801, "b": 8.164, "c": 12.015, "beta": 112.52}, "sites": [["Ba", "4a", 0, 0.1612, 0], ["Ba", "4a", 0.0933, 0.3248, 0.7013], ["Ba", "4a", 0.1884, 0.164, 0.4066], ["Ba", "4a", 0.2905, 0.3322, 0.102], ["Sr", "4a", 0.3987, 0.1687, 0.8016], ["Au", "4a", 0.0896, 0.4994, 0.449], ["Au", "4a", 0.2057, 0.002, 0.6642], ["Au", "4a", 0.486, 0.4916, 0.7462]], "relaxed_in": "r²SCAN", "starting_structure": "a calculated one from the Alexandria database", "slab": {"atoms": 32, "thickness_A": 14.6, "surface_cell": {"a": 8.16, "b": 12.02, "gamma": 90.0}}}, "ground_state": {"method": "r²SCAN", "program": "dft", "energy_above_hull_meV_per_atom": 16, "magnetic_order": "none"}, "notes_on_the_results": {"notes": ["Another cut of this face gives 0.39 J/m², as the mean of its two sides."]}, "run_times": {"this_property": ["The learned potential PET-OMat, first guess at the structure, which DFT may not use (16 atoms): 8 s on 4 vCPUs (AMD EPYC).", "The learned potential PET-OMat, screening and relaxations of candidate slabs, 3 runs (at most 112 atoms): from 42 s (1 face) to 6.2 min (18 faces) on 16 vCPUs (AMD EPYC), summing to 7.8 min.", "r²SCAN relaxation in a fixed cell, 5 runs (cell with vacuum): from 1.8 min (32 atoms, 15 k-points, 5 steps) to 16 min (80 atoms, 9 k-points, 7 steps) on 16 vCPUs, summing to 33 min.", "r²SCAN relaxation in a fixed cell (80 atoms, 9 k-points, cell with vacuum, 8 steps): 12 min on 32 vCPUs (Intel Xeon).", "r²SCAN single point, 9 runs: from 67 s (16 atoms, 315 k-points) to 12 min (80 atoms, 16 k-points, cell with vacuum) on 16 vCPUs, summing to 49 min.", "Together these used 30 vCPU-hours.", "These runs were for 6 cuts of its faces together."]}}